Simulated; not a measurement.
{"material": "Ni₂Ge on CdSe(10-10)", "family": "semiconductors under one contact", "design": {"semiconductor": "CdSe", "face": "(10-10)", "contact": "Ni2Ge"}, "name": "Ni₂Ge on CdSe(10-10)", "semiconductor": "CdSe", "semiconductor_face": "(10-10)", "contact": "Ni2Ge", "contact_structure": "Co₂Si type", "contact_space_group": "Pnma", "spin": "none, so any magnetic order is left out", "terminating_element": null, "segregated_element": null, "method": "Periodic cells of alternating semiconductor and contact, each with two interfaces and its own orientation of the contact, which takes the strain. The learned potential PET-MAD chose each cell's endings and arrangement. Our DFT code then relaxed all but the semiconductor's middle in r²SCAN (PAW, 480 eV). A barrier joins r²SCAN's Fermi level to the bulk's HSE06 band edges through the electrostatic potential in that middle, with spin–orbit coupling in the valence edge. It and the interface energy are means of the cell's two interfaces. The interface energy is against the bulk semiconductor and the strained contact, whose strain energy is the learned potential's, at the chemical potentials given, which are in the middle of any range that is left free, and against the pure element for any added atoms. That with no reservoir has each cell at the potentials that favour it least, of those that the two crystals allow. A relaxation has settled once its forces are under 0.12 eV/Å and the next step promises under 0.03 eV, or once they are under 0.35 eV/Å and two steps have gained under 0.03 eV.", "check_against_measurements": {"summary": "The calculated electron barriers were compared with 84 published values, for cleanly laid metals and a few silicides on 16 semiconductors, and their difference between two semiconductors under one contact was 0.42 eV off (root mean square), or 0.38 eV without two partly finished cases. Diamond, SiC, GaN and ZnO were then set aside, as their barriers had been 0.6 to 1.2 eV off in separate checks of changing the contact, and on the other eleven it was 0.30 eV off, against 0.58 eV for predicting none, with barriers that were 0.16 eV too low on average, and nearly 0.4 eV on ZnS, ZnTe and CdTe. The difference between two contacts on one III–V crystal was worse than predicting none, and so was that between two nitrides or other such compounds on Si or Ge. On Ge, counting a later comparison, six of the seven contacts that were calculated under 0.35 eV measure 0.49 to 0.60. The ordered alloys, InAs, GaSb, AlSb, AlP, BP, BAs, BeTe, CdSe, the polar faces of CdS, compound contacts on any of these but Si and Ge, hole barriers, interface energies and the effect of changing the face are unchecked.", "properties": {"electron barrier": {"bar": "missed, with an error in a change of 0.42 eV, against a bar of 0.40 and 1.50 for predicting no change, once two partly finished cases are counted", "least_change_taken_as_resolved": "0.45 eV"}}, "failed": {"a barrier's change between two contacts on one III–V crystal": "an error in a change of 0.22 eV, against a bar of 0.40 and 0.17 for predicting no change", "a barrier's change between two nitrides or other such compounds on Si or Ge": "an error in a change of 0.36 eV, against a bar of 0.40 and 0.26 for predicting no change"}}, "notes": ["with one cell, the barrier is that of the arrangement found, and another search could give a different one", "every interface is clean and at 0 K; the search lets the outer 3 to 4 Å of each crystal mix, which for a reactive metal can take up most or all of the contact, as that may be only 11 Å thick", "the search is short and can miss the lowest arrangement, and the barriers have no image lowering or band bending", "the k-mesh is shifted to leave out the zone's centre, so states at a band's very edge aren't sampled; a negative barrier means that the Fermi level lies in the band, and its size is rough", "VASP supplied the band edges' small steps from the k-mesh to the true extrema, and the spin–orbit shift"], "electron_barrier_eV": 0.24, "hole_barrier_eV": 1.17, "hse06_band_gap_eV": 1.41, "interface_energy_J_per_m2": 1.05, "interface_energy_with_no_reservoir_J_per_m2": 1.05, "values_are": "means over the cells", "cells_without_a_result": 0, "barrier_standard_error_eV": 0.14, "barrier_standard_error_is": "from the 0.14 eV by which such a contact's cells usually scatter", "chemical_potentials_against_the_elements_eV": {"Cd": -0.76, "Se": -0.76, "Ni": -0.19, "Ge": -0.39}, "cells": [{"contact_face": "(101)", "contact_strains_percent": [-1.3, -6.4], "area_angstrom2": 61.6, "formula": "Cd28Ge24Ni48Se28", "electron_barrier_eV": 0.24, "hole_barrier_eV": 1.17, "interface_energy_J_per_m2": 1.05, "k_mesh": [4, 4, 1], "largest_force_eV_per_angstrom": 0.047, "relaxation_settled": true, "thickest_mixed_layer_angstrom": 0.0, "contact_atoms": 72, "contact_atoms_over_3.6_angstrom_from_the_semiconductors": 54, "structure_from_the_learned_potential": {"lattice_angstrom": [[0.0, 7.089, 0.0], [-8.692, 0.0, 0.0], [-2.958, 1.788, 39.923]], "species": ["Ni", "Ni", "Ni", "Ni", "Ge", "Ge", "Ni", "Ni", "Ni", "Ni", "Ge", "Ni", "Ni", "Ge", "Ni", "Ni", "Ni", "Ni", "Ge", "Ge", "Cd", "Se", "Se", "Cd", "Cd", "Se", "Cd", "Se", "Se", "Cd", "Se", "Cd", "Cd", "Se", "Cd", "Se", "Cd", "Se", "Cd", "Se", "Cd", "Se", "Cd", "Se", "Cd", "Se", "Cd", "Se", "Cd", "Se", "Cd", "Se", "Cd", "Se", "Cd", "Se", "Cd", "Se", "Cd", "Se", "Cd", "Se", "Cd", "Se", "Cd", "Se", "Cd", "Se", "Se", "Cd", "Se", "Cd", "Cd", "Se", "Se", "Cd", "Ge", "Ge", "Ni", "Ni", "Ni", "Ni", "Ge", "Ni", "Ni", "Ge", "Ni", "Ni", "Ni", "Ni", "Ge", "Ge", "Ni", "Ni", "Ni", "Ni", "Ni", "Ni", "Ge", "Ge", "Ge", "Ge", "Ni", "Ni", "Ni", "Ni", "Ni", "Ni", "Ge", "Ge", "Ni", "Ni", "Ni", "Ni", "Ge", "Ge", "Ni", "Ni", "Ni", "Ni", "Ni", "Ni", "Ge", "Ge", "Ge", "Ge", "Ni", "Ni"], "cartesian_positions_angstrom": [[-5.796, 0.367, -16.552], [-7.59, 5.657, -16.471], [-7.57, 2.154, -16.447], [-5.821, 3.903, -16.353], [-0.314, 0.355, -16.256], [-0.325, 3.899, -16.121], [-4.122, 5.667, -16.064], [-4.131, 2.154, -16.013], [-2.411, 0.36, -15.377], [-2.445, 3.894, -15.274], [-6.073, 5.642, -14.588], [-0.696, 2.04, -14.578], [-7.445, 0.352, -14.551], [-6.11, 2.159, -14.508], [-0.705, 5.72, -14.473], [-7.578, 3.894, -14.267], [-4.631, 0.38, -14.299], [-4.624, 3.885, -13.994], [-2.996, 5.728, -13.928], [-2.949, 2.074, -13.875], [-0.123, 0.274, -12.328], [-8.682, 4.458, -12.229], [-4.411, 4.414, -11.672], [-4.433, 0.112, -11.684], [-2.084, 3.493, -10.74], [-6.72, 0.892, -10.645], [-6.68, 3.538, -10.622], [-2.109, 0.852, -10.615], [-2.142, 4.406, -8.214], [-6.556, 0.026, -8.141], [-6.537, 4.447, -8.137], [-2.151, 7.063, -8.106], [-8.7, 3.56, -6.889], [-8.705, 0.902, -6.863], [-4.325, 3.554, -6.918], [-4.351, 0.881, -6.916], [-4.346, 7.088, -4.391], [-4.346, 4.424, -4.391], [-8.692, 7.088, -4.391], [-8.692, 4.424, -4.391], [-6.519, 3.544, -3.136], [-6.519, 0.879, -3.136], [-2.173, 3.544, -3.136], [-2.173, 0.879, -3.136], [-2.173, 7.088, -0.627], [-2.173, 4.424, -0.627], [-6.519, 7.088, -0.627], [-6.519, 4.424, -0.627], [-4.346, 3.544, 0.627], [-4.346, 0.879, 0.627], [-8.692, 3.544, 0.627], [-8.692, 0.879, 0.627], [-8.692, 7.088, 3.136], [-8.692, 4.424, 3.136], [-4.346, 7.088, 3.136], [-4.346, 4.424, 3.136], [-2.173, 3.544, 4.391], [-2.173, 0.879, 4.391], [-6.519, 3.544, 4.391], [-6.519, 0.879, 4.391], [-6.506, 7.102, 6.886], [-6.512, 4.444, 6.864], [-2.191, 7.098, 6.917], [-2.17, 4.425, 6.917], [-4.37, 3.519, 8.1], [-8.672, 0.901, 8.135], [-8.658, 3.568, 8.142], [-4.376, 0.864, 8.216], [-4.428, 4.405, 10.608], [-8.54, 7.082, 10.618], [-8.512, 4.435, 10.648], [-4.447, 7.044, 10.743], [-2.11, 3.658, 11.678], [-2.12, 0.873, 11.663], [-6.546, 0.923, 12.224], [-6.407, 3.823, 12.324], [-3.582, 5.634, 13.872], [-3.534, 2.201, 13.919], [-1.905, 0.355, 13.985], [-1.901, 3.942, 14.288], [-7.644, 0.366, 14.266], [-5.822, 2.189, 14.47], [-0.418, 5.718, 14.504], [-7.775, 3.911, 14.544], [-5.833, 5.599, 14.573], [-0.457, 2.114, 14.579], [-4.083, 0.368, 15.267], [-4.12, 3.919, 15.372], [-2.399, 5.713, 16.009], [-2.41, 2.139, 16.054], [-6.203, 0.372, 16.118], [-6.216, 3.913, 16.253], [-0.711, 0.378, 16.348], [-7.652, 5.715, 16.439], [-7.635, 2.127, 16.466], [-0.733, 3.92, 16.542], [-4.838, 5.724, 17.139], [-4.857, 2.117, 17.132], [-3.066, 0.373, 17.4], [-3.038, 3.932, 17.421], [-0.658, 5.731, 18.107], [-0.645, 2.116, 18.127], [-7.616, 0.377, 18.325], [-7.6, 3.927, 18.346], [-4.774, 0.385, 19.013], [-4.779, 3.917, 18.982], [-2.905, 5.709, 19.026], [-2.904, 2.14, 19.022], [-6.243, 5.703, 19.109], [-6.258, 2.144, 19.126], [-1.212, 0.379, 19.66], [-1.206, 3.924, 19.6], [-8.277, 5.697, 20.256], [-8.283, 2.15, 20.317], [-3.242, 0.375, 20.814], [-3.237, 3.928, 20.782], [-6.583, 0.369, 20.905], [-6.586, 3.936, 20.88], [-4.714, 5.694, 20.906], [-4.713, 2.154, 20.926], [-1.877, 5.69, 21.592], [-1.89, 2.159, 21.569], [-0.14, 0.341, 21.809], [-0.152, 3.959, 21.79], [-6.422, 5.683, 22.516], [-6.449, 2.167, 22.496], [-4.637, 0.348, 22.79], [-4.645, 3.949, 22.769]]}, "structure_relaxed_in_r2scan": {"lattice_angstrom": [[0.0, 7.089, 0.0], [-8.692, 0.0, 0.0], [-2.966, 1.792, 39.927]], "species": ["Ni", "Ni", "Ni", "Ni", "Ge", "Ge", "Ni", "Ni", "Ni", "Ni", "Ge", "Ni", "Ni", "Ge", "Ni", "Ni", "Ni", "Ni", "Ge", "Ge", "Cd", "Se", "Se", "Cd", "Cd", "Se", "Cd", "Se", "Se", "Cd", "Se", "Cd", "Cd", "Se", "Cd", "Se", "Cd", "Se", "Cd", "Se", "Cd", "Se", "Cd", "Se", "Cd", "Se", "Cd", "Se", "Cd", "Se", "Cd", "Se", "Cd", "Se", "Cd", "Se", "Cd", "Se", "Cd", "Se", "Cd", "Se", "Cd", "Se", "Cd", "Se", "Cd", "Se", "Se", "Cd", "Se", "Cd", "Cd", "Se", "Se", "Cd", "Ge", "Ge", "Ni", "Ni", "Ni", "Ni", "Ge", "Ni", "Ni", "Ge", "Ni", "Ni", "Ni", "Ni", "Ge", "Ge", "Ni", "Ni", "Ni", "Ni", "Ni", "Ni", "Ge", "Ge", "Ge", "Ge", "Ni", "Ni", "Ni", "Ni", "Ni", "Ni", "Ge", "Ge", "Ni", "Ni", "Ni", "Ni", "Ge", "Ge", "Ni", "Ni", "Ni", "Ni", "Ni", "Ni", "Ge", "Ge", "Ge", "Ge", "Ni", "Ni"], "cartesian_positions_angstrom": [[-5.767, 0.366, -16.574], [-7.566, 5.651, -16.445], [-7.553, 2.152, -16.429], [-5.792, 3.89, -16.341], [-0.304, 0.347, -16.249], [-0.328, 3.898, -16.118], [-4.124, 5.663, -16.086], [-4.118, 2.139, -16.033], [-2.415, 0.346, -15.388], [-2.444, 3.894, -15.283], [-6.078, 5.62, -14.566], [-0.713, 2.021, -14.581], [-7.429, 0.342, -14.554], [-6.109, 2.158, -14.509], [-0.735, 5.735, -14.476], [-7.596, 3.875, -14.271], [-4.649, 0.37, -14.306], [-4.604, 3.871, -13.985], [-3.006, 5.728, -13.952], [-2.943, 2.064, -13.909], [-0.146, 0.321, -12.369], [-8.654, 4.465, -12.232], [-4.394, 4.418, -11.656], [-4.477, 0.133, -11.698], [-2.056, 3.506, -10.752], [-6.753, 0.898, -10.624], [-6.682, 3.547, -10.612], [-2.13, 0.854, -10.614], [-2.144, 4.408, -8.216], [-6.564, 0.027, -8.133], [-6.535, 4.45, -8.117], [-2.161, 7.066, -8.109], [-8.706, 3.562, -6.889], [-8.715, 0.903, -6.861], [-4.322, 3.551, -6.924], [-4.357, 0.88, -6.909], [-4.346, 7.088, -4.391], [-4.346, 4.424, -4.391], [-8.692, 7.088, -4.391], [-8.692, 4.424, -4.391], [-6.519, 3.544, -3.136], [-6.519, 0.879, -3.136], [-2.173, 3.544, -3.136], [-2.173, 0.879, -3.136], [-2.173, 7.088, -0.627], [-2.173, 4.424, -0.627], [-6.519, 7.088, -0.627], [-6.519, 4.424, -0.627], [-4.346, 3.544, 0.627], [-4.346, 0.879, 0.627], [-8.692, 3.544, 0.627], [-8.692, 0.879, 0.627], [-8.692, 7.088, 3.136], [-8.692, 4.424, 3.136], [-4.346, 7.088, 3.136], [-4.346, 4.424, 3.136], [-2.173, 3.544, 4.391], [-2.173, 0.879, 4.391], [-6.519, 3.544, 4.391], [-6.519, 0.879, 4.391], [-6.506, 7.107, 6.888], [-6.502, 4.448, 6.86], [-2.198, 7.096, 6.924], [-2.166, 4.425, 6.908], [-4.363, 3.523, 8.106], [-8.678, 0.907, 8.114], [-8.652, 3.573, 8.133], [-4.377, 0.866, 8.214], [-4.402, 4.408, 10.608], [-8.538, 7.095, 10.61], [-8.475, 4.447, 10.623], [-4.474, 7.059, 10.751], [-2.06, 3.678, 11.693], [-2.133, 0.878, 11.652], [-6.567, 0.934, 12.225], [-6.385, 3.881, 12.365], [-3.595, 5.632, 13.908], [-3.526, 2.205, 13.946], [-1.925, 0.345, 13.982], [-1.886, 3.938, 14.299], [-7.633, 0.358, 14.265], [-5.797, 2.208, 14.467], [-0.419, 5.723, 14.505], [-7.794, 3.905, 14.548], [-5.823, 5.585, 14.579], [-0.458, 2.1, 14.561], [-4.087, 0.369, 15.279], [-4.118, 3.912, 15.383], [-2.41, 5.702, 16.032], [-2.412, 2.138, 16.077], [-6.205, 0.375, 16.11], [-6.228, 3.907, 16.246], [-0.739, 0.375, 16.335], [-7.672, 5.713, 16.425], [-7.66, 2.124, 16.441], [-0.764, 3.916, 16.567], [-4.906, 5.715, 17.165], [-4.918, 2.122, 17.165], [-3.107, 0.369, 17.401], [-3.073, 3.932, 17.44], [-0.641, 5.748, 18.102], [-0.614, 2.098, 18.136], [-7.548, 0.378, 18.298], [-7.554, 3.927, 18.336], [-4.803, 0.388, 19.017], [-4.81, 3.914, 18.99], [-2.876, 5.716, 18.996], [-2.869, 2.13, 18.988], [-6.249, 5.703, 19.162], [-6.271, 2.143, 19.183], [-1.197, 0.381, 19.667], [-1.196, 3.923, 19.573], [-8.3, 5.697, 20.258], [-8.3, 2.151, 20.351], [-3.244, 0.378, 20.764], [-3.232, 3.927, 20.731], [-6.619, 0.358, 20.942], [-6.628, 3.944, 20.914], [-4.691, 5.69, 20.908], [-4.691, 2.157, 20.923], [-1.953, 5.694, 21.623], [-1.944, 2.162, 21.589], [-0.167, 0.322, 21.822], [-0.191, 3.974, 21.786], [-6.389, 5.679, 22.522], [-6.422, 2.167, 22.481], [-4.586, 0.352, 22.764], [-4.583, 3.94, 22.747]]}}], "notes_on_the_results": {"notes": ["the calculated gap is 0.2 to 0.4 eV narrower than the measured one"]}, "run_times": ["structure search with the learned potential PET-MAD (128 atoms): 842 s on 16 vCPUs (AMD EPYC).", "r²SCAN relaxation in our DFT code (128 atoms): 146 s on 16 vCPUs (AMD EPYC).", "r²SCAN single point in our DFT code (128 atoms): 2,005 s on 16 vCPUs (AMD EPYC)."]}